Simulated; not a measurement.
{"formula": "CrTe2", "space_group": "P-3m1", "property": "one free layer's structure and bands, and the energy to peel it off the crystal", "method": {"name": "r²SCAN+rVV10", "program": "dft", "known_error": "Layers with moments or a Hubbard U are all but untested against measurement, and in our tests of r²SCAN+rVV10 on others its exfoliation energies lay within the wide scatter of measurements for three crystals and 35% under the one measurement for a fourth, and of gapless layers only graphene has been compared, whose work function it put 0.3 eV too low."}, "notes": ["Energies are for each Å² that the layer has in the crystal.", "The layer's values leave out spin–orbit coupling.", "The free layer keeps the order of spins that it has within the crystal, and no other was tried.", "r²SCAN can give a metal moments that the real one lacks, so the layer's may be false, and so may the bands that it has with them.", "The shortest contact between the crystal's layers is Te–Te.", "The layer was relaxed with about 14 Å of vacuum between its images, keeping its symmetry, and wasn't tested for distortions or unstable vibrations. Its cell is converged to about 0.3% by its stress, with any steps made between relaxations in fixed cells.", "The space group and the ground state are the bulk crystal's, as are the sizes of the errors in the later notes, though their warnings about the method hold for the layer too.", "The remaining notes are on the crystal's structure and ground state.", "r²SCAN+rVV10 can give a metal moments that are too large, or that the real one lacks, and can choose the wrong order.", "r²SCAN's large moments on Cr made several metals' volumes over 5% too large in our tests."], "caution": "Some of these results are doubtful; see the notes after them.", "values": {"exfoliation_energy_meV_per_Å2": 27.5, "exfoliation_energy_meV_per_atom": 117, "exfoliation_energy_without_relaxing_the_layer_meV_per_Å2": 34.8, "layer_band_gap_eV": 0.0, "layer_states_at_fermi_level_per_eV_per_atom": 0.39, "layer_work_function_eV": 5.54, "layer_magnetic_order": "ferromagnetic", "layer_net_moment_μB_per_formula_unit": 2.5, "layer_thickness_between_outermost_nuclei_Å": 3.36, "layer_strain_when_freed_percent": -4.2, "layer_spacing_in_the_crystal_Å": 6.12, "shortest_contact_between_layers_Å": 3.76}, "structure": {"free_layer": {"layer_group_in_its_standard_setting": "p-3m1", "cell": {"a": 3.676, "b": 3.676, "gamma": 120.0}, "columns": ["element", "x", "y", "height_Å", "moment_within_its_sphere_μB"], "atoms": [["Cr", 0.0, 0.0, 0.0, 2.93], ["Te", 0.3333, 0.6667, -1.679, -0.19], ["Te", 0.6667, 0.3333, 1.679, -0.19]], "relaxed_in": "r²SCAN+rVV10"}, "bulk_crystal": {"cell": {"a": 3.837, "c": 6.116}, "sites": [["Cr", "1a", 0, 0, 0], ["Te", "2d", "1/3", "2/3", 0.2517]], "relaxed_in": "r²SCAN+rVV10", "starting_structure": "a calculated one from the Materials Project"}}, "ground_state": {"method": "r²SCAN+rVV10", "program": "dft", "energy_above_hull_meV_per_atom": 18, "magnetic_order": "ferromagnetic", "kind_of_order_is_decided_in_this_method": false}, "notes_on_the_results": {"notes": ["The layer's energy falls unusually far as it relaxes. That may mean that its electrons have settled in another state than the crystal's, and then its values are false.", "The remaining notes are on the crystal's structure and ground state.", "The magnetic order is undecided, since the lowest states are too close to rank with confidence."]}, "run_times": {"this_property": ["r²SCAN+rVV10 single point, 5 runs (3 atoms, spin-polarised): from 11 s to 92 s (both of those: 2,475 k-points) on 4 vCPUs, summing to 3.2 min.", "r²SCAN+rVV10 single point, 2 runs (3 atoms, 2,475 k-points, spin-polarised): 7 to 10 s each on 16 vCPUs (AMD EPYC).", "r²SCAN+rVV10 relaxation in a fixed cell, 5 runs (3 atoms, 225 k-points, spin-polarised, cell with vacuum): from 9 s (3 steps) to 18 s (4 steps) on 4 vCPUs, summing to 69 s.", "r²SCAN+rVV10 single point with band energies (3 atoms, 225 k-points, bands at 138 k-points, spin-polarised, cell with vacuum): 19 s on 4 vCPUs (AMD EPYC 9R45).", "Together these used 23 vCPU-minutes."]}}